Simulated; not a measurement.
{"formula": "Ba4CaF10", "space_group": "I4/m", "property": "band gap under pressure", "method": {"name": "r²SCAN, from cells of slightly less and more volume with the shape and atoms relaxed, at 0 K", "program": "dft", "known_error": "In our tests of r²SCAN on nine mostly stiff crystals without moments, the gap's dE/d ln V was on average 1.0 eV from the measured one and its dE/dP 7 meV per GPa, though a soft crystal's error per GPa can be many times that."}, "notes": ["The remaining notes are on the crystal's structure and ground state.", "The gap of a halide in r²SCAN is typically 25 to 35% too narrow, by our tests."], "values": {"gap_slope_with_pressure_meV_per_GPa": 60.4, "gap_slope_with_log_volume_eV": -3.92, "least_direct_gap_slope_with_log_volume_eV": -4.26, "hydrostatic_bulk_modulus_GPa": 64.9}, "structure": {"cell": {"a": 9.548, "c": 6.061}, "sites": [["Ba", "8h", 0.2044, 0.3981, 0], ["Ca", "2a", 0, 0, 0], ["F", "4d", 0, 0.5, 0.25], ["F", "16i", 0.0938, 0.1874, 0.2326]], "relaxed_in": "r²SCAN", "starting_structure": "a calculated one from the Alexandria database"}, "ground_state": {"method": "r²SCAN", "program": "dft", "energy_above_hull_meV_per_atom": 31, "band_gap_eV": 7.34, "magnetic_order": "none"}, "notes_on_the_results": {"notes": ["With 2% less and more volume (steps of 0.02 in ln V), and the shape and atoms relaxed, the pressure changes by +1.36 and −1.24 GPa, which is a bulk modulus of 64.9 GPa. Each 1% of volume changes a by 0.34% and c by 0.32%.", "The r²SCAN gap changes by +78 meV when squeezed and by −78 meV when stretched, so dE/d ln V is −3.92 eV and dE/dP is 60.4 meV per GPa.", "The least direct gap changes by +86 meV when squeezed and by −85 meV when stretched, so its dE/d ln V is −4.26 eV and its dE/dP is 65.6 meV per GPa."]}, "run_times": {"this_property": ["r²SCAN relaxation in a fixed cell, 5 runs (15 atoms, 160 k-points): from 5 s (1 step) to 32 s (4 steps) on 16 vCPUs, summing to 65 s.", "r²SCAN single point with band energies, 3 runs (15 atoms, 32 k-points, bands at 40 k-points): 19 to 22 s each on 4 vCPUs (AMD EPYC), summing to 63 s.", "Together these used 22 vCPU-minutes."]}}